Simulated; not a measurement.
{"formula": "Sr2NiSn2", "space_group": "C2/m", "property": "plasma frequency and Fermi velocity", "method": {"name": "r²SCAN", "program": "The DFT code and BoltzTraP2 26.3.1", "known_error": "In our tests on 28 metals, its plasma frequencies missed the measured ones by 13% in the median and were mostly too high, most of all in the magnets Fe and FeSn, at 1.7 and 2.6 times the measured."}, "notes": ["BoltzTraP2 interpolated the bands from 614 irreducible k-points. The sums over the Fermi surface are at 300 K, without spin–orbit coupling. The plasma frequency is Drude's, unscreened. All electrons are taken to have one mean free path λ, which isn't calculated. Correlations that make electrons heavier are left out."], "values": {"plasma_frequency_eV": 2.91, "rms_fermi_velocity_1e5_m_per_s": 3.83, "resistivity_times_mean_free_path_1e-16_ohm_m2": 24.7, "lowest_plasma_frequency_eV": 1.99, "highest_plasma_frequency_eV": 3.81, "resistivity_times_mean_free_path_along_best_axis_1e-16_ohm_m2": 15.3, "resistivity_times_mean_free_path_along_worst_axis_1e-16_ohm_m2": 45.0}, "structure": {"cell": {"a": 11.895, "b": 4.64, "c": 11.519, "beta": 118.14}, "sites": [["Sr", "4i", 0.0038, 0, 0.1639], ["Sr", "4i", 0.1883, 0, 0.6102], ["Ni", "4i", 0.2858, 0, 0.1514], ["Sn", "4i", 0.3189, 0, 0.9382], ["Sn", "4i", 0.4934, 0, 0.628]], "relaxed_in": "r²SCAN", "starting_structure": "a calculated one from the Alexandria database"}, "ground_state": {"method": "r²SCAN", "program": "dft", "energy_above_hull_meV_per_atom": 85, "magnetic_order": "none"}, "notes_on_the_results": {"notes": ["The plasma frequency is 3.81 eV along b, 2.65 at 17° from the normal to the ab plane and 1.99 at 17° from a, with a root mean square of 2.91. On their own k-mesh, these sums have 0.62 states per eV and atom at the Fermi level.", "The resistivity times λ is 15.3 × 10⁻¹⁶ Ω m² along b, 29.4 at 12° from [101] and 45.0 at 10° from [10−1], with a harmonic mean of 24.7."]}, "run_times": {"this_property": ["r²SCAN single point with band energies, 5 runs (10 atoms, 196 k-points): from 16 s (bands at 82 k-points) to 31 s (bands at 320 k-points) on 16 vCPUs (AMD EPYC), summing to 2.2 min.", "BoltzTraP2, band interpolation and Boltzmann transport, 3 runs (10 atoms, 6 bands): from 7 s (82 irreducible k-points) to 8 s (614 irreducible k-points) on 4 vCPUs (AMD EPYC), summing to 22 s.", "Together these used 36 vCPU-minutes."]}}